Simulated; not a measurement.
{"formula": "K6CoS4", "space_group": "P6_3mc", "property": "surface energy and band edges", "of": {"face": "(0 0 0 1)", "terminations": ["half a plane of K, with 3 K at 1.36 Å and S at 1.50 Å beneath it as cut", "half a plane of K, with Co at 0.87 Å beneath it as cut"]}, "method": {"name": "r²SCAN+rVV10 on a slab, with HSE06 for the band edges that are marked so", "program": "dft"}, "notes": ["The cut leaves half of one plane on each side, and a face that ends in a whole plane can have very different values.", "The cut breaks 14.7 K–S (3.10 to 3.60 Å) and 1.2 Co–S (2.36 Å) bonds per nm², for the two new faces together.", "The slab's two sides differ, so its energy and stress are their means, and any pair of numbers is in the order of the terminations.", "The slab is bare and stoichiometric. A learned potential (PET-OMat) chose its cut and starting positions, from which r²SCAN+rVV10 relaxed it, with its middle held.", "The remaining notes are on the crystal's structure and ground state.", "Without a U, the gap in r²SCAN+rVV10 of a compound with moments on an open d shell can be several times too narrow.", "r²SCAN+rVV10 can choose the wrong magnetic order, or give one to a crystal that really has none."], "caution": "Some of these results are doubtful; see the notes after them.", "values": {"mean_surface_energy_J_per_m2": null, "ionisation_energy_eV": null, "electron_affinity_eV": null}, "structure": {"cell": {"a": 9.71, "c": 7.552}, "sites": [["K", "6c", 0.1467, 0.8533, 0], ["K", "6c", 0.472, 0.528, 0.3195], ["Co", "2b", "1/3", "2/3", 0.7046], ["S", "2b", "1/3", "2/3", 0.0177], ["S", "6c", 0.1992, 0.8008, 0.6071]], "relaxed_in": "r²SCAN+rVV10", "starting_structure": "a calculated one from the Materials Project", "slab": {"atoms": 132, "thickness_A": 22.7, "surface_cell": {"a": 9.71, "b": 16.82, "gamma": 90.0}}}, "ground_state": {"method": "r²SCAN+rVV10", "program": "dft", "energy_above_hull_meV_per_atom": 0, "magnetic_order": "antiferromagnetic"}, "notes_on_the_results": {"notes": ["Those differ slightly, which adds to the error of any difference between the runs, and can by itself fail a check.", "The slab, or the cell that it's set against, may not have kept the crystal's state of spins and orbitals, since the slab has under a quarter of that cell's gap. So its figures are unreliable, and none is given as a value."], "on_the_method": {"known_error": "None applies, since it gives no value."}}, "run_times": {"this_property": ["The learned potential PET-OMat, first guess at the structure, which DFT may not use (22 atoms): 7 s on 4 vCPUs (Intel Xeon).", "The learned potential PET-OMat, screening and relaxations of candidate slabs, 4 runs: from 96 s (at most 96 atoms, 1 face) to 6.0 min (at most 96 atoms, 11 faces) on 16 vCPUs, summing to 12 min.", "r²SCAN+rVV10 relaxation in a fixed cell, 5 runs (spin-polarised, cell with vacuum): from 64 s (44 atoms, 6 k-points, 5 steps) to 5.2 min (88 atoms, 2 k-points, 7 steps) on 16 vCPUs (AMD EPYC), summing to 12 min.", "r²SCAN+rVV10 relaxation in a fixed cell, 2 runs (132 atoms, spin-polarised, cell with vacuum): 11 min (6 k-points, 5 steps) and 25 min (12 k-points, 6 steps) on 32 vCPUs (AMD EPYC).", "r²SCAN+rVV10 single point, 16 runs (spin-polarised): from 14 s (22 atoms, 3×3×3 k-mesh) to 11 min (132 atoms, 6 k-points, cell with vacuum) on 16 vCPUs (AMD EPYC), summing to 40 min.", "r²SCAN+rVV10 single point, 2 runs (132 atoms, 24 k-points, spin-polarised, cell with vacuum): 30 to 31 min each on 32 vCPUs (Intel Xeon).", "r²SCAN+rVV10 single point with band energies, 3 runs (spin-polarised): from 13 s (22 atoms, 3×3×3 k-mesh, bands at 1 k-point) to 9.4 min (110 atoms, 6 k-points, bands at 17 k-points, cell with vacuum) on 16 vCPUs (AMD EPYC), summing to 13 min.", "r²SCAN+rVV10 single point with band energies (132 atoms, 24 k-points, bands at 14 k-points, spin-polarised, cell with vacuum): 33 min on 32 vCPUs (Intel Xeon).", "HSE06 single point with band energies (22 atoms, 3×3×3 k-mesh, bands at 1 k-point, spin-polarised): 98 s on 16 vCPUs (AMD EPYC).", "HSE06 single point, 2 runs (spin-polarised, cell with vacuum): 4.7 min (66 atoms, 2 k-points) and 5.2 min (44 atoms, 4 k-points) on 16 vCPUs (AMD EPYC).", "HSE06 single point (88 atoms, 6 k-points, spin-polarised, cell with vacuum): 17 min on 32 vCPUs (AMD EPYC).", "r²SCAN+rVV10 single point, with its SCF unconverged (66 atoms, 9 k-points, spin-polarised, cell with vacuum): 20 min on 16 vCPUs (AMD EPYC).", "r²SCAN+rVV10 single point (66 atoms, 9 k-points, spin-polarised, cell with vacuum): 31 min on 32 vCPUs (Intel Xeon).", "r²SCAN+rVV10 single point (66 atoms, 36 k-points, spin-polarised, cell with vacuum): 35 min on 16 vCPUs (AMD EPYC).", "Together these used 133 vCPU-hours.", "These runs were for 4 cuts of its faces together."]}}